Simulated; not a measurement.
{"formula": "Pb3Bi(PO4)3", "space_group": "Cc", "property": "relaxed structure and ground state", "method": {"name": "r²SCAN", "program": "dft", "spin_orbit_shift_from": {"band gap": "r²SCAN+SOC", "formation energy": "r²SCAN+SOC"}, "in_general": "The crystal is relaxed with density functional theory in a plane-wave PAW code, using r²SCAN, a meta-GGA functional, with spin. DFT starts from a learned potential's guess (PET-MAD or PET-OMat) where that lies near the starting structure, and from the starting structure too where the guess goes far. A few collinear magnetic orders are tried wherever a moment survives, and the relaxation keeps the starting symmetry unless such an order lowers it. All this is at 0 K, for perfectly ordered crystals, without zero-point energy, spin–orbit coupling, a Hubbard U or long-range dispersion forces.", "caveats": ["The edges weren't searched for, so the gap with spin–orbit coupling may be narrower.", "The real crystal is cubic, with Pb and Bi mixed on one site. This is an ordered model of it."]}, "structure": {"cell": {"a": 10.427, "b": 14.722, "c": 9.016, "beta": 125.27}, "sites": [["Pb", "4a", 0, 0.0046, 0], ["Pb", "4a", 0.0809, 0.4289, 0.8598], ["Pb", "4a", 0.108, 0.2524, 0.2051], ["Bi", "4a", 0.3319, 0.168, 0.8545], ["P", "4a", 0.2502, 0.3702, 0.6072], ["P", "4a", 0.3135, 0.0618, 0.4823], ["P", "4a", 0.4455, 0.31, 0.2252], ["O", "4a", 0.0451, 0.1255, 0.6933], ["O", "4a", 0.079, 0.3448, 0.4468], ["O", "4a", 0.1569, 0.0768, 0.2985], ["O", "4a", 0.2546, 0.4041, 0.7708], ["O", "4a", 0.2697, 0.3339, 0.0995], ["O", "4a", 0.2885, 0.073, 0.6358], ["O", "4a", 0.305, 0.4453, 0.5376], ["O", "4a", 0.3518, 0.2837, 0.6595], ["O", "4a", 0.3727, 0.0374, -0.0003], ["O", "4a", 0.44, 0.127, 0.5103], ["O", "4a", 0.4686, 0.2116, 0.1837], ["O", "4a", 0.501, 0.3197, 0.4239]], "relaxed_in": "r²SCAN", "starting_structure": "a calculated one from the Materials Project", "before_relaxation": {"space_group": "Cc", "cell": {"a": 10.587, "b": 14.959, "c": 9.133, "beta": 125.32}, "sites": [["Pb", "4a", 0, 0.0028, 0], ["Pb", "4a", 0.0849, 0.427, 0.8633], ["Pb", "4a", 0.1113, 0.2498, 0.2033], ["Bi", "4a", 0.339, 0.1659, 0.8565], ["P", "4a", 0.2539, 0.3718, 0.611], ["P", "4a", 0.3186, 0.0629, 0.4808], ["P", "4a", 0.4476, 0.31, 0.2259], ["O", "4a", 0.0512, 0.1249, 0.7032], ["O", "4a", 0.0855, 0.3457, 0.4472], ["O", "4a", 0.168, 0.0782, 0.293], ["O", "4a", 0.2547, 0.4061, 0.771], ["O", "4a", 0.2728, 0.3321, 0.095], ["O", "4a", 0.2838, 0.076, 0.6251], ["O", "4a", 0.3099, 0.4476, 0.5456], ["O", "4a", 0.3568, 0.2863, 0.668], ["O", "4a", 0.3775, 0.0361, 0.0036], ["O", "4a", 0.448, 0.1262, 0.515], ["O", "4a", 0.4724, 0.2127, 0.1838], ["O", "4a", 0.4931, 0.3193, 0.42]]}}, "values": {"volume_Å3_per_atom": 14.87, "density_g_per_cm3": 6.56, "formation_energy_eV_per_atom": -2.077, "cohesive_energy_eV_per_atom": 4.97, "band_gap_eV": 4.29, "least_direct_gap_eV": 4.33, "formation_energy_with_spin_orbit_eV_per_atom": -1.993, "band_gap_with_spin_orbit_eV": 3.43, "magnetic_order": "none"}, "notes_on_the_results": {"notes": ["Relaxed Pb₃Bi(PO₄)₃: space group Cc, 38 atoms in the primitive cell, 14.87 Å³ per atom, 6.56 g/cm³", "Neighbours: Pb1, Pb2 and Pb3 have 6 O at 2.35 to 2.76 Å [more O from 3.29 Å]. Bi has 6 O (3 at 2.21 to 2.24 and 3 at 2.52 to 2.54 Å). P1, P2 and P3 have 4 O at 1.53 to 1.56 Å. O1, O8 and O11 have 1 P at 1.55 Å, 1 Pb at 2.45 to 2.51 Å and 1 Bi at 2.52 to 2.54 Å. O2, O6 and O9 have 1 P at 1.56 Å, 1 Bi at 2.21 to 2.24 Å (P–O–Bi 143 to 146°) and 1 Pb at 2.71 to 2.76 Å. O3, O4 and O10 have 1 P at 1.53 Å and 2 Pb at 2.40 to 2.67 Å. O5, O7 and O12 have 1 P at 1.53 to 1.54 Å and 2 Pb (1 at 2.35 to 2.36 and 1 at 2.65 to 2.68 Å). The shortest Pb–Pb distance is 3.94 Å and Pb–Bi 3.98 Å.", "Formation energy: −2.077 eV per atom, from fcc Pb (space group Fm-3m), rhombohedral Bi (space group R-3m), black P (space group Cmce; measured enthalpies usually start from red P or else from white P, which lies higher) and O₂ molecules.", "Magnetism: no moments survive from a start with parallel spins.", "Band gap (r²SCAN): 4.29 eV, indirect, from the zone-boundary point k = (1, 0, −0.5) to a point near k = (0.08, 0.5, 0.17). The least direct gap is 4.33 eV, at a point near k = (0.92, 0, −0.53). Here k is in the reciprocal axes of the conventional cell.", "Band gap in r²SCAN, with spin–orbit coupling: 3.43 eV, against 4.29 eV without it. The edges weren't searched for, so the gap with it may be narrower. With it the least direct gap is 3.46 eV.", "In r²SCAN the coupling raises the formation energy by 0.084 eV per atom, to −1.993."]}, "run_times": {"this_calculation": ["The learned potential PET-MAD, first guess at the structure, which DFT may not use (38 atoms): 12 s on 4 vCPUs (Intel Xeon).", "r²SCAN single point, 2 runs (38 atoms): 20 s (4×4×4 k-mesh) and 30 s (3×3×3 k-mesh, spin-polarised) on 16 vCPUs (AMD EPYC).", "r²SCAN single point (38 atoms, 16 k-points): 19 s on 4 vCPUs (AMD EPYC).", "r²SCAN relaxation (38 atoms, 3×3×3 k-mesh, 5 steps): 31 s on 16 vCPUs (AMD EPYC).", "r²SCAN single point with band energies, 3 runs (38 atoms, 3×3×3 k-mesh): from 71 s to 96 s (both of those: bands at 53 k-points) on 16 vCPUs (Intel Xeon), summing to 4.2 min.", "r²SCAN+SOC single point with band energies (38 atoms, 16 k-points, bands at 13 k-points): 50 s on 16 vCPUs (AMD EPYC).", "Together these used 1.7 vCPU-hours."]}}